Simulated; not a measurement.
{"formula": "Ba2AgSb", "space_group": "Amm2", "property": "plasma frequency and Fermi velocity", "method": {"name": "r²SCAN+rVV10", "program": "The DFT code and BoltzTraP2 26.3.1", "known_error": "In our tests on 28 metals, its plasma frequencies missed the measured ones by 13% in the median and were mostly too high, most of all in the magnets Fe and FeSn, at 1.7 and 2.6 times the measured."}, "notes": ["BoltzTraP2 interpolated the bands from 11968 irreducible k-points. The sums over the Fermi surface are at 300 K, without spin–orbit coupling. The plasma frequency is Drude's, unscreened. All electrons are taken to have one mean free path λ, which isn't calculated. Correlations that make electrons heavier are left out."], "caution": "Some of these results are doubtful; see the notes after them.", "values": {"plasma_frequency_eV": 0.74, "rms_fermi_velocity_1e5_m_per_s": 3.54, "resistivity_times_mean_free_path_1e-16_ohm_m2": 338, "lowest_plasma_frequency_eV": 0.52, "highest_plasma_frequency_eV": 1.04, "resistivity_times_mean_free_path_along_best_axis_1e-16_ohm_m2": 187, "resistivity_times_mean_free_path_along_worst_axis_1e-16_ohm_m2": 570}, "structure": {"cell": {"a": 4.943, "b": 4.76, "c": 12.625}, "sites": [["Ba", "2a", 0, 0, 0], ["Ba", "2b", 0.5, 0, 0.2729], ["Ag", "2a", 0, 0, 0.709], ["Sb", "2b", 0.5, 0, 0.5606]], "relaxed_in": "r²SCAN+rVV10", "starting_structure": "a calculated one from the Alexandria database"}, "ground_state": {"method": "r²SCAN+rVV10", "program": "dft", "energy_above_hull_meV_per_atom": 96, "magnetic_order": "none"}, "notes_on_the_results": {"notes": ["The plasma frequency is 1.04 eV along b, 0.55 along c and 0.52 along a, with a root mean square of 0.74. On their own k-mesh, these sums have 0.063 states per eV and atom at the Fermi level.", "The resistivity times λ is 187 × 10⁻¹⁶ Ω m² along b, 567 along c and 570 along a, with a harmonic mean of 338.", "In this method it has few carriers, whose number rests on a slight overlap of the bands, so these figures are only rough.", "The remaining notes are on the crystal's structure and ground state.", "Another structure of this formula, one from the Materials Project in space group Fm-3m, lies 47 meV per atom below the crystal.", "The ground state's bands, in r²SCAN+rVV10, touch or overlap only slightly, and that functional can close a real gap."]}, "run_times": {"this_property": ["r²SCAN+rVV10 single point with band energies, 2 runs (4 atoms, 160 k-points): 16 s (bands at 99 k-points) and 20 s (bands at 240 k-points) on 4 vCPUs (AMD EPYC).", "r²SCAN+rVV10 single point with band energies, 13 runs (4 atoms, 160 k-points): from 6 s (bands at 320 k-points) to 39 s (bands at 2,182 k-points) on 16 vCPUs, summing to 4.0 min.", "BoltzTraP2, band interpolation and Boltzmann transport, 4 runs (4 atoms, 3 bands): from 3 s (99 irreducible k-points) to 13 s (1,620 irreducible k-points) on 4 vCPUs (Intel Xeon), summing to 22 s.", "BoltzTraP2, band interpolation and Boltzmann transport, 2 runs (4 atoms, 3 bands): 56 s (4,363 irreducible k-points) and 8.8 min (11,968 irreducible k-points) on 32 vCPUs (AMD EPYC).", "Together these used 6.3 vCPU-hours."]}}